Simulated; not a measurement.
{"formula": "SrIn6Sn", "space_group": "Cmmm", "property": "Bader charges", "method": {"name": "r²SCAN, with Bader's analysis of the density", "program": "our DFT code", "known_error": "In our tests on over 100 crystals, our DFT code's and VASP's mean charges of an element differed by 0.01 e in the median, and by about 0.3 e at most, in perchlorates, where our DFT code's match a calculation with all the electrons."}, "notes": ["Sites are numbered by element in the order of the structure's list, and are given only where an element's atoms differ by 0.05 e or more.", "A Bader charge is not an oxidation state: in a salt it's usually smaller, and in an alloy it also counts how the atoms share the space.", "Our own script averages the atoms' charges, and gives any maximum of the density on a bond between two like atoms of a non-metal or metalloid to those atoms.", "Electrons between the atoms, as in an electride, count as an atom's unless the density has a maximum there.", "The values leave out spin–orbit coupling.", "The remaining notes are on the crystal's structure and ground state.", "r²SCAN puts grey tin, the reference for Sn, about 0.1 eV per atom too far below white tin, the metal (against the real difference in Mehl et al., arXiv:2010.07168). So a metal's formation energy can be about 0.1 eV too high for each Sn atom, as our fit to measured intermetallics also finds, with a wide scatter. That changes its energy above the hull only where elemental Sn is a competing phase."], "structure": {"cell": {"a": 7.173, "b": 11.382, "c": 5.417}, "sites": [["Sr", "2a", 0, 0, 0], ["In", "4e", 0.25, 0.25, 0], ["In", "4h", 0.2918, 0, 0.5], ["In", "4j", 0, 0.2186, 0.5], ["Sn", "2b", 0.5, 0, 0]], "relaxed_in": "r²SCAN", "starting_structure": "a calculated one from the Alexandria database"}, "values": {"mean_charges_e": {"Sr": 1.27, "In": -0.14, "Sn": -0.4}, "charges_of_unlike_sites_e": {"In1": -0.17, "In2": -0.16, "In3": -0.11}, "mean_basin_volumes_Å3": {"Sr": 19.6, "In": 28.5, "Sn": 30.7}}, "ground_state": {"method": "r²SCAN", "program": "our DFT code", "energy_above_hull_meV_per_atom": 94, "magnetic_order": "none"}, "run_times": {"this_property": ["Our DFT code, r²SCAN single point with Bader charges (8 atoms, 420 k-points): 27 s on 4 vCPUs (AMD EPYC)."]}}